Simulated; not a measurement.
{"material": "P-3m1 Sc₂C(0001) on Pnma IrGe(001)", "family": "joints between two conductors", "design": {"substrate": "IrGe", "film": "Sc2C", "fit": 1}, "method": "One abrupt interface between two stoichiometric slabs in vacuum, at 0 K, with the film strained to the substrate. Indices are on the axes of each space group's standard setting. Each crystal was relaxed beforehand in r²SCAN+rVV10 in VASP. The learned potential PET-MAD ranked its faces and endings, and with D3 chose the arrangement, and but for magnetic metals and some other magnets set the film's thinning and inner displacements and each slab's far face, which DFT holds as they are. r²SCAN+rVV10 in our DFT code (PAW, 480 eV, dipole correction) relaxed up to 6 Å on each side of the interface, and the same atoms of each slab alone, for up to three pairs of endings. The values are those of the pair with the highest work of separation less the cost of its two cuts, which is the potential's less what the bare slabs gain in DFT.", "check_against_measurements": {"summary": "The works were compared with published values for 30 pairs. The 6 pairs of solid elements, whose values rest on estimated surface energies, were 0.27 J/m² off (root mean square), but the 24 of a metal on a carbide, nitride or boride, mostly measured as liquid drops and then raised by 28% (the median by which the solid metals' calculated surface energies exceed their liquids' measured surface tensions), were 1.3 J/m² too high on average, and their differences hardly beat predicting none (1.15 against 1.26 J/m²). The work functions of 41 faces, nearly all of elements, were 0.31 eV off, and 0.11 eV too low on average. Works between other compounds, and the distance, are unchecked. About a fifth of the library was added after this comparison: most of its magnets, ordered alloys and semimetals, every crystal of over 24 atoms, and those with Pr, Nd or a noble gas.", "properties": {"work of separation": {"bar": "missed, with an error in a change of 1.18 J/m², against a bar of 0.45 and 1.44 for predicting no change", "least_change_taken_as_resolved": "1.45 J/m²"}, "contact potential": {"bar": "missed, with an error in a change of 0.41 eV, against a bar of 0.30 and 0.82 for predicting no change", "least_change_taken_as_resolved": "0.45 eV"}}}, "warnings": ["Nothing tests how far the two crystals would react in time, or whether this interface could be grown. Other faces, endings or oxygen contents can give very different values."], "caution": "Some of these results are doubtful; see the notes after them.", "substrate": {"formula": "IrGe", "space_group": "Pnma", "lattice_lengths_A": [5.56, 3.551, 6.255], "face": "(001)", "cells_in_the_ending": 1, "outer_planes_before_relaxing": "Ge, Ir at 0.8 Å, Ir at 1.3 Å, Ge at 2.2 Å", "on_the_relaxed_bare_face": "each element's outermost atom lies at a depth of 0.0 Å for Ge and 0.8 Å for Ir", "bare_work_function_eV": 4.74}, "film": {"formula": "Sc2C", "space_group": "P-3m1", "lattice_lengths_A": [3.322, 3.322, 5.645], "face": "(0001)", "cells_in_the_ending": 1, "outer_planes_before_relaxing": "Sc, C at 1.2 Å, Sc at 2.5 Å", "on_the_relaxed_bare_face": "each element's outermost atom lies at a depth of 0.0 Å for Sc and 1.1 Å for C", "note": "The lattice lengths are the unstrained crystal's, and the bare levels the strained film's.", "bare_work_function_eV": 4.12}, "fit": "10 cells of Sc₂C(0001) on 5 of IrGe(001), with [14-50] along [120], in 98.7 Å² and 170 atoms; the film is strained by +2.9% and +0.3% in the plane and +0.4% along its normal", "values": {"work_of_separation_J_per_m2": 3.59, "shortest_distance_across_A": 2.5, "contact_potential_eV": -0.62}, "standard_errors": {}, "definitions": {"work_of_separation_J_per_m2": "The energy to part the interface into two relaxed slabs, with the film still strained.", "shortest_distance_across_A": "The shortest distance between an atom of the substrate and one of the film.", "contact_potential_eV": "The film's work function less the substrate's, on the bare faces that join."}, "search": ["the learned potential PET-MAD, with D3's dispersion, relaxed 32 placings, and has a work of separation of 3.48 J/m² for this one", "IrGe ends, before relaxing and in one cell of its face, in Ge, Ir at 0.8 Å, Ir at 1.3 Å, Ge at 2.2 Å", "Sc₂C ends, before relaxing and in one cell of its face, in Sc, C at 1.2 Å, Sc at 2.5 Å"], "other_endings": [], "bonding": "shortest distance across 2.50 Å (Sc–Ge, the film's atom first); contacts within 1.17 times their covalent radii and 0.7 Å of both atoms' shortest: Sc–Ge 15.2 per nm² at 2.50–3.32 Å, Sc–Ir 17.2 per nm² at 2.71–3.43 Å", "structure": {"cell_A": [[-7.102, 5.56, 0.0], [-3.551, -11.12, 0.0], [0.0, 0.0, 40.32]], "symbols": "Ge Ir Ir Ge Ge Ir Ir Ge Ge Ir Ir Ge Ge Ir Ir Ge Ge Ir Ir Ge Ge Ir Ir Ge Ge Ir Ir Ge Ge Ir Ir Ge Ge Ir Ir Ge Ge Ir Ir Ge Ge Ir Ir Ge Ge Ir Ir Ge Ge Ir Ir Ge Ge Ir Ir Ge Ge Ir Ir Ge Ge Ir Ir Ge Ge Ir Ir Ge Ge Ir Ir Ge Ge Ir Ir Ge Ge Ir Ir Ge Sc C Sc Sc C Sc Sc C Sc Sc C Sc Sc C Sc Sc C Sc Sc C Sc Sc C Sc Sc C Sc Sc C Sc Sc C Sc Sc C Sc Sc C Sc Sc C Sc Sc C Sc Sc C Sc Sc C Sc Sc C Sc Sc C Sc Sc C Sc Sc C Sc Sc C Sc Sc C Sc Sc C Sc Sc C Sc Sc C Sc Sc C Sc Sc C Sc Sc C Sc Sc C Sc", "substrate_atoms": 80, "positions_from_the_learned_potential_A": [[-6.21, -3.9, 6.93], [-4.44, -5.54, 7.63], [-4.44, -2.74, 8.07], [-6.21, -1.08, 8.89], [-4.44, -4.47, 9.87], [-6.22, -2.78, 10.68], [-6.21, 0.01, 11.2], [-4.44, -1.72, 12.03], [-6.21, -3.84, 13.0], [-4.45, -5.54, 13.82], [-4.42, -2.75, 14.35], [-6.27, -1.15, 15.25], [-4.25, -4.44, 16.1], [-5.95, -2.82, 17.07], [-6.83, -0.06, 17.69], [-4.64, -0.95, 17.96], [-6.21, 1.66, 6.93], [-4.44, 0.02, 7.63], [-4.44, 2.82, 8.07], [-6.21, 4.48, 8.89], [-4.44, 1.09, 9.87], [-6.22, 2.78, 10.68], [-9.77, -5.55, 11.2], [-7.99, -7.28, 12.03], [-6.21, 1.72, 13.0], [-4.52, -0.01, 13.91], [-4.45, 2.78, 14.33], [-6.22, 4.42, 15.2], [-4.56, 1.08, 16.16], [-6.06, 2.76, 17.12], [-9.93, -5.49, 17.49], [-7.92, -6.76, 18.06], [-2.66, -3.9, 6.93], [-7.99, 0.02, 7.63], [-0.89, -2.74, 8.07], [-2.66, -1.08, 8.89], [-7.99, 1.09, 9.87], [-2.66, -2.78, 10.68], [-2.66, 0.01, 11.2], [-0.89, -1.72, 12.03], [-2.66, -3.84, 13.0], [-7.93, -0.02, 13.84], [-0.91, -2.78, 14.38], [-2.66, -1.13, 15.13], [-8.18, 1.47, 16.39], [-3.03, -2.81, 17.63], [-2.59, 0.06, 17.36], [-0.92, -1.7, 18.01], [-2.66, 1.66, 6.93], [-0.89, 0.02, 7.63], [-4.44, -8.3, 8.07], [-6.21, -6.64, 8.89], [-4.44, -10.02, 9.87], [-6.22, -8.34, 10.68], [-6.21, -5.55, 11.2], [-4.44, -7.28, 12.03], [-2.66, 1.72, 13.0], [-0.86, -0.01, 13.79], [-4.47, -8.3, 14.28], [-6.21, -6.64, 15.16], [-4.52, -9.99, 15.99], [-6.42, -8.32, 16.93], [-5.88, -5.52, 17.55], [-4.43, -7.47, 18.04], [-9.76, -3.9, 6.93], [-7.99, -5.54, 7.63], [-7.99, -2.74, 8.07], [-2.66, -6.64, 8.89], [-7.99, -4.47, 9.87], [-2.66, -8.34, 10.68], [-2.66, -5.55, 11.2], [-7.99, -1.72, 12.03], [-9.76, -3.84, 13.0], [-8.01, -5.57, 13.89], [-7.96, -2.82, 14.36], [-2.62, -6.6, 15.1], [-7.88, -4.52, 16.24], [-2.76, -8.44, 16.66], [-2.63, -5.65, 17.58], [-8.09, -2.29, 18.02], [-4.6, -7.62, 33.39], [-5.9, -6.14, 32.26], [-6.49, -7.99, 31.0], [-4.57, -7.61, 28.01], [-5.87, -6.13, 26.78], [-6.46, -7.98, 25.56], [-4.54, -7.65, 22.37], [-5.84, -6.14, 21.26], [-6.38, -7.98, 19.94], [-8.5, -3.17, 33.39], [-2.7, -7.25, 32.26], [-3.29, -9.1, 31.0], [-8.48, -3.16, 28.01], [-2.67, -7.24, 26.78], [-3.27, -9.09, 25.56], [-8.45, -3.2, 22.42], [-2.62, -7.23, 21.3], [-3.15, -9.11, 19.86], [-0.34, 0.16, 33.39], [-5.19, -9.48, 32.26], [-2.23, -0.21, 31.0], [-0.31, 0.18, 28.01], [-5.16, -9.46, 26.78], [-2.2, -0.19, 25.56], [-0.28, 0.19, 22.38], [-5.11, -9.5, 21.16], [-2.19, -0.27, 20.01], [-2.82, -2.06, 33.39], [-4.12, -0.58, 32.26], [-4.71, -2.43, 31.0], [-2.79, -2.05, 28.01], [-4.09, -0.57, 26.78], [-4.69, -2.42, 25.56], [-2.76, -2.09, 22.42], [-4.08, -0.62, 21.2], [-4.65, -2.61, 20.04], [-5.31, -4.29, 33.39], [-6.61, -2.81, 32.26], [-7.2, -4.65, 31.0], [-5.28, -4.27, 28.01], [-6.58, -2.79, 26.78], [-7.17, -4.64, 25.56], [-5.27, -4.34, 22.46], [-6.51, -2.83, 21.32], [-7.17, -4.62, 19.91], [-7.79, -6.51, 33.39], [-9.09, -5.03, 32.26], [-6.13, 4.24, 31.0], [-7.77, -6.49, 28.01], [-9.07, -5.01, 26.78], [-6.11, 4.26, 25.56], [-7.73, -6.51, 22.38], [-9.04, -5.01, 21.22], [-6.12, 4.23, 20.04], [-6.73, 2.39, 33.39], [-0.93, -1.69, 32.26], [-1.52, -3.54, 31.0], [-6.7, 2.4, 28.01], [-0.9, -1.68, 26.78], [-1.49, -3.53, 25.56], [-6.66, 2.42, 22.44], [-0.88, -1.71, 21.27], [-1.49, -3.67, 19.9], [-2.11, -5.4, 33.39], [-3.41, -3.92, 32.26], [-4.0, -5.77, 31.0], [-2.08, -5.38, 28.01], [-3.38, -3.9, 26.78], [-3.98, -5.75, 25.56], [-2.06, -5.38, 22.5], [-3.34, -3.95, 21.3], [-3.93, -5.74, 20.03], [-3.53, 1.27, 33.39], [-4.83, 2.75, 32.26], [-5.42, 0.91, 31.0], [-3.5, 1.29, 28.01], [-4.81, 2.77, 26.78], [-5.4, 0.92, 25.56], [-3.47, 1.27, 22.35], [-4.76, 2.74, 21.22], [-5.41, 0.95, 19.93], [-6.02, -0.95, 33.39], [-7.32, 0.53, 32.26], [-7.91, -1.32, 31.0], [-5.99, -0.93, 28.01], [-7.29, 0.55, 26.78], [-7.88, -1.3, 25.56], [-5.88, -0.95, 22.48], [-7.2, 0.58, 21.36], [-7.76, -1.2, 20.23]], "relaxed_positions_A": [[-6.21, -3.9, 6.93], [-4.44, -5.54, 7.63], [-4.44, -2.74, 8.07], [-6.21, -1.08, 8.89], [-4.44, -4.47, 9.87], [-6.22, -2.78, 10.68], [-6.21, 0.01, 11.2], [-4.44, -1.72, 12.03], [-6.21, -3.84, 13.0], [-4.44, -5.55, 13.83], [-4.43, -2.77, 14.35], [-6.25, -1.16, 15.22], [-4.22, -4.46, 16.1], [-5.92, -2.85, 17.02], [-6.84, -0.1, 17.7], [-4.63, -0.96, 17.93], [-6.21, 1.66, 6.93], [-4.44, 0.02, 7.63], [-4.44, 2.82, 8.07], [-6.21, 4.48, 8.89], [-4.44, 1.09, 9.87], [-6.22, 2.78, 10.68], [-9.77, -5.55, 11.2], [-7.99, -7.28, 12.03], [-6.21, 1.72, 13.0], [-4.5, -0.01, 13.9], [-4.47, 2.77, 14.34], [-6.21, 4.4, 15.2], [-4.58, 1.07, 16.16], [-6.03, 2.73, 17.23], [-9.91, -5.47, 17.43], [-7.89, -6.74, 18.04], [-2.66, -3.9, 6.93], [-7.99, 0.02, 7.63], [-0.89, -2.74, 8.07], [-2.66, -1.08, 8.89], [-7.99, 1.09, 9.87], [-2.66, -2.78, 10.68], [-2.66, 0.01, 11.2], [-0.89, -1.72, 12.03], [-2.66, -3.84, 13.0], [-7.93, -0.01, 13.87], [-0.89, -2.79, 14.36], [-2.67, -1.15, 15.12], [-8.12, 1.47, 16.41], [-2.97, -2.78, 17.46], [-2.57, 0.08, 17.36], [-0.9, -1.67, 17.99], [-2.66, 1.66, 6.93], [-0.89, 0.02, 7.63], [-4.44, -8.3, 8.07], [-6.21, -6.64, 8.89], [-4.44, -10.02, 9.87], [-6.22, -8.34, 10.68], [-6.21, -5.55, 11.2], [-4.44, -7.28, 12.03], [-2.66, 1.72, 13.0], [-0.85, -0.03, 13.82], [-4.44, -8.31, 14.28], [-6.22, -6.67, 15.1], [-4.52, -9.97, 15.99], [-6.41, -8.33, 16.91], [-5.86, -5.52, 17.53], [-4.44, -7.47, 18.05], [-9.76, -3.9, 6.93], [-7.99, -5.54, 7.63], [-7.99, -2.74, 8.07], [-2.66, -6.64, 8.89], [-7.99, -4.47, 9.87], [-2.66, -8.34, 10.68], [-2.66, -5.55, 11.2], [-7.99, -1.72, 12.03], [-9.76, -3.84, 13.0], [-8.02, -5.57, 13.87], [-7.98, -2.81, 14.35], [-2.63, -6.61, 15.09], [-7.87, -4.51, 16.2], [-2.75, -8.42, 16.68], [-2.62, -5.67, 17.56], [-8.04, -2.33, 18.04], [-6.35, -7.98, 33.31], [-7.65, -6.5, 32.17], [-8.24, -8.35, 30.91], [-6.32, -7.96, 27.92], [-7.62, -6.48, 26.7], [-8.21, -8.33, 25.48], [-4.49, -7.6, 22.38], [-5.8, -6.08, 21.25], [-6.36, -7.93, 19.95], [-10.25, -3.53, 33.31], [-4.45, -7.61, 32.17], [-5.04, -9.46, 30.91], [-10.23, -3.52, 27.92], [-4.43, -7.6, 26.7], [-5.02, -9.45, 25.48], [-8.4, -3.15, 22.44], [-2.57, -7.18, 21.3], [-3.11, -9.04, 19.9], [-2.09, -0.2, 33.31], [-6.94, -9.84, 32.17], [-3.98, -0.56, 30.91], [-2.06, -0.18, 27.92], [-6.91, -9.82, 26.7], [-3.95, -0.55, 25.48], [-0.24, 0.23, 22.39], [-5.07, -9.45, 21.16], [-2.17, -0.2, 20.02], [-4.57, -2.42, 33.31], [-5.87, -0.94, 32.17], [-6.47, -2.79, 30.91], [-4.55, -2.4, 27.92], [-5.85, -0.92, 26.7], [-6.44, -2.77, 25.48], [-2.71, -2.05, 22.43], [-4.01, -0.57, 21.25], [-4.6, -2.52, 20.05], [-7.06, -4.64, 33.31], [-8.36, -3.16, 32.17], [-8.95, -5.01, 30.91], [-7.03, -4.63, 27.92], [-8.33, -3.15, 26.7], [-8.92, -5.0, 25.48], [-5.22, -4.28, 22.46], [-6.45, -2.77, 21.3], [-7.12, -4.6, 19.92], [-9.54, -6.87, 33.31], [-10.84, -5.39, 32.17], [-7.89, 3.88, 30.91], [-9.52, -6.85, 27.92], [-10.82, -5.37, 26.7], [-7.86, 3.9, 25.48], [-7.68, -6.46, 22.39], [-9.0, -4.96, 21.21], [-6.07, 4.27, 20.02], [-8.48, 2.03, 33.31], [-2.68, -2.05, 32.17], [-3.27, -3.9, 30.91], [-8.45, 2.04, 27.92], [-2.65, -2.04, 26.7], [-3.24, -3.89, 25.48], [-6.61, 2.45, 22.44], [-0.83, -1.67, 21.22], [-1.43, -3.63, 19.89], [-3.86, -5.76, 33.31], [-5.16, -4.28, 32.17], [-5.76, -6.12, 30.91], [-3.84, -5.74, 27.92], [-5.14, -4.26, 26.7], [-5.73, -6.11, 25.48], [-2.01, -5.33, 22.49], [-3.29, -3.9, 21.26], [-3.88, -5.71, 20.02], [-5.28, 0.92, 33.31], [-6.58, 2.4, 32.17], [-7.18, 0.55, 30.91], [-5.26, 0.93, 27.92], [-6.56, 2.41, 26.7], [-7.15, 0.56, 25.48], [-3.43, 1.32, 22.38], [-4.72, 2.78, 21.22], [-5.36, 0.99, 19.92], [-7.77, -1.31, 33.31], [-9.07, 0.17, 32.17], [-9.66, -1.68, 30.91], [-7.74, -1.29, 27.92], [-9.04, 0.19, 26.7], [-9.63, -1.66, 25.48], [-5.84, -0.9, 22.48], [-7.17, 0.62, 21.33], [-7.73, -1.17, 20.22]], "largest_force_eV_per_A": 0.051}, "notes_on_the_results": {"warnings": ["The joined cell has rearranged, moving an atom of Sc in Sc₂C by 2.0 Å, and another search could end elsewhere."]}, "run_times": ["structure search with the learned potential PET-MAD and D3 (170 atoms): 271 s on 16 vCPUs (AMD EPYC).", "r²SCAN+rVV10 relaxation of a slab in our DFT code, 2 runs (80 to 170 atoms): 129 to 1,289 s each on 16 vCPUs (AMD EPYC).", "r²SCAN+rVV10 single point of a slab in our DFT code (170 atoms): 448 s on 60 vCPUs (Intel Xeon).", "r²SCAN+rVV10 single point of a slab in our DFT code (80 atoms): 106 s on 16 vCPUs (AMD EPYC).", "r²SCAN+rVV10 relaxation of a slab in our DFT code (90 atoms): 228 s on 16 vCPUs (AMD EPYC).", "r²SCAN+rVV10 single point of a slab in our DFT code (90 atoms): 386 s on 16 vCPUs (AMD EPYC)."]}